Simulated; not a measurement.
{"formula": "Co5Ni6Pd", "space_group": "Cmmm", "property": "plasma frequency and Fermi velocity", "method": {"name": "r²SCAN", "program": "The DFT code and BoltzTraP2 26.3.1", "known_error": "In our tests on 28 metals, its plasma frequencies missed the measured ones by 13% in the median and were mostly too high, most of all in the magnets Fe and FeSn, at 1.7 and 2.6 times the measured."}, "notes": ["BoltzTraP2 interpolated the bands from 4969 irreducible k-points. The sums over the Fermi surface are at 300 K, without spin–orbit coupling. The plasma frequency is Drude's, unscreened. All electrons are taken to have one mean free path λ, which isn't calculated. Correlations that make electrons heavier are left out.", "These are the figures of the magnetic order that is given, and can change much with that order.", "The remaining notes are on the crystal's structure and ground state.", "r²SCAN puts the magnetic metals Cr, Fe and Co too low in energy beside many of their compounds, so one that has been made can seem unstable, most of all where that element is among its competing phases.", "r²SCAN can give a metal moments that are too large, or that the real one lacks, and can choose the wrong order."], "values": {"plasma_frequency_eV": 6.0, "rms_fermi_velocity_1e5_m_per_s": 4.64, "resistivity_times_mean_free_path_1e-16_ohm_m2": 9.29, "lowest_plasma_frequency_eV": 5.89, "highest_plasma_frequency_eV": 6.11, "resistivity_times_mean_free_path_along_best_axis_1e-16_ohm_m2": 9.07, "resistivity_times_mean_free_path_along_worst_axis_1e-16_ohm_m2": 9.68, "spin_polarisation_of_current_percent": 76}, "structure": {"cell": {"a": 3.518, "b": 10.4, "c": 7.229}, "sites": [["Co", "2a", 0, 0, 0], ["Co", "4i", 0, 0.3343, 0], ["Co", "4j", 0, 0.3229, 0.5], ["Ni", "4l", 0, 0.5, 0.2425], ["Ni", "8n", 0, 0.1691, 0.2436], ["Pd", "2d", 0, 0, 0.5]], "relaxed_in": "r²SCAN", "starting_structure": "a calculated one from the Alexandria database"}, "ground_state": {"method": "r²SCAN", "program": "dft", "energy_above_hull_meV_per_atom": 33, "magnetic_order": "ferromagnetic"}, "notes_on_the_results": {"notes": ["The plasma frequency is 6.11 eV along b, 6.01 along c and 5.89 along a, with a root mean square of 6.00.", "The resistivity times λ is 9.07 × 10⁻¹⁶ Ω m² along c, 9.13 along b and 9.68 along a, with a harmonic mean of 9.29.", "The mean plasma frequency is 5.64 eV for the majority spin and 2.06 eV for the minority spin, which add in squares. In these sums the two spins have 0.14 and 0.57 states per eV and atom, with root-mean-square velocities of 9.89 and 1.78 × 10⁵ m/s. With one relaxation time, the current's spin polarisation is 76%, in favour of the majority spin."]}, "run_times": {"this_property": ["r²SCAN single point with band energies, 31 runs (12 atoms, 750 k-points, spin-polarised): from 25 s (bands at 120 k-points) to 74 s (bands at 310 k-points) on 16 vCPUs, summing to 22 min.", "BoltzTraP2, band interpolation and Boltzmann transport, 4 runs (12 atoms): from 48 s (22 bands, 700 irreducible k-points) to 62 s (23 bands, 1,820 irreducible k-points) on 4 vCPUs (Intel Xeon), summing to 3.8 min.", "BoltzTraP2, band interpolation and Boltzmann transport (12 atoms, 23 bands, 4,969 irreducible k-points): 2.2 min on 32 vCPUs (Intel Xeon).", "Together these used 7.3 vCPU-hours."]}}